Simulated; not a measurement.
{"formula": "LaVO4", "space_group": "P2_1/c", "property": "infrared spectrum", "method": {"name": "r²SCAN, from the harmonic vibrations at Γ and the Born charges", "program": "dft", "known_error": "In our tests of r²SCAN on 200 measured infrared and Raman lines of 41 crystals, half of the frequencies were within 1.6% and nine in ten within 7%, soft ones worst, but no intensity was compared with a measurement."}, "notes": ["By symmetry, the optical modes are 18Ag + 18Bg, seen in Raman spectra alone; and 17Au + 16Bu, seen in infrared spectra alone.", "The lines are at their harmonic, transverse frequencies. Stability away from Γ wasn't calculated. Only some are described one by one, mostly the strongest. Intensities are areas, averaged over directions and for a mole of the formula as it's written. A relative one has the largest as 100, and is null where symmetry forbids the line. Brackets give the direction of the field that is absorbed. Only the main shares of the kinetic energy are given. A line with no motion named may still stretch bonds.", "The remaining notes are on the crystal's structure and ground state.", "A real form can lie above another if it is made at high pressure or temperature. DFT can also misrank two forms, as r²SCAN puts rutile above anatase, and hcp Co above bcc.", "In our tests on thirteen oxides of pentavalent V, the gap in r²SCAN was from 13% narrower than the measured one to 30% wider, and more often wider."], "caution": "Some of these results are doubtful; see the notes after them.", "values": {"infrared_active_lines": 33, "strongest_line_cm-1": 777, "its_intensity_km_per_mol": 1269, "total_intensity_km_per_mol": 5420, "highest_polar_longitudinal_frequency_cm-1": 943, "lines": [{"frequency_cm-1": 68, "symmetry": "Bg", "relative_intensity": null, "raman_active": true, "kinetic_energy": "La 72%, O 22%"}, {"frequency_cm-1": 130, "symmetry": "Bu (⊥ b)", "relative_intensity": 9, "raman_active": false, "kinetic_energy": "O 61%, La 26%"}, {"frequency_cm-1": 157, "symmetry": "Bu (⊥ b)", "relative_intensity": 12, "raman_active": false, "kinetic_energy": "O 68%, La 21%"}, {"frequency_cm-1": 167, "symmetry": "Au (∥ b)", "relative_intensity": 17, "raman_active": false, "kinetic_energy": "O 37%, La 32%, V 30%"}, {"frequency_cm-1": 168, "symmetry": "Bu (⊥ b)", "relative_intensity": 28, "raman_active": false, "kinetic_energy": "La 45%, O 42%", "motion": "stretches La–O"}, {"frequency_cm-1": 777, "symmetry": "Au (∥ b)", "relative_intensity": 100, "raman_active": false, "kinetic_energy": "O 65%, V 35%", "motion": "stretches V–O antisymmetrically"}, {"frequency_cm-1": 784, "symmetry": "Bu (⊥ b)", "relative_intensity": 58, "raman_active": false, "kinetic_energy": "O 64%, V 36%", "motion": "stretches V–O antisymmetrically"}, {"frequency_cm-1": 804, "symmetry": "Bu (⊥ b)", "relative_intensity": 83, "raman_active": false, "kinetic_energy": "O 68%, V 32%", "motion": "stretches V–O antisymmetrically"}, {"frequency_cm-1": 843, "symmetry": "Bu (⊥ b)", "relative_intensity": 58, "raman_active": false, "kinetic_energy": "O 69%, V 31%", "motion": "stretches V–O antisymmetrically"}, {"frequency_cm-1": 897, "symmetry": "Bg", "relative_intensity": null, "raman_active": true, "kinetic_energy": "O 80%, V 20%", "motion": "stretches V–O"}], "all_absorbing_lines_cm-1": [80, 92, 104, 123, 130, 155, 157, 167, 168, 169, 196, 220, 227, 250, 256, 292, 297, 305, 358, 369, 386, 394, 428, 434, 480, 777, 784, 804, 822, 843, 849, 868, 885], "their_relative_intensities": [0, 2, 1, 1, 9, 5, 12, 17, 28, 6, 0, 5, 1, 0, 4, 5, 1, 1, 3, 0, 2, 2, 8, 8, 1, 100, 58, 83, 2, 58, 0, 5, 0]}, "structure": {"cell": {"a": 6.723, "b": 7.29, "c": 8.399, "beta": 125.72}, "sites": [["La", "4e", 0.1756, 0.1564, 0.2781], ["V", "4e", 0.3137, 0.6649, 0.1988], ["O", "4e", 0.1115, 0.6562, 0.6141], ["O", "4e", 0.1815, 0.0016, 0.7541], ["O", "4e", 0.3424, 0.6054, 0.0181], ["O", "4e", 0.3911, 0.2203, 0.1184]], "relaxed_in": "r²SCAN", "starting_structure": "a measured one from the Crystallography Open Database"}, "measured": ["The measured highest Raman-active phonon that isn't an LO mode is 882 cm⁻¹, the highest of the Raman-active modes, at room temperature, by Raman scattering, on a single crystal (Errandonea et al., arXiv:1603.07095, 2016).", "A measured frequency includes anharmonicity, which a harmonic one leaves out, and a mode that the measurement doesn't see can lie higher."], "ground_state": {"method": "r²SCAN", "program": "dft", "energy_above_hull_meV_per_atom": 10, "magnetic_order": "none"}, "notes_on_the_results": {"notes": ["The measured lines, matched by symmetry and order, are from Errandonea et al. (arXiv:1603.07095; at 300 K).", "The second strongest line, at 804 cm⁻¹, is 83% as strong as the strongest, so a small error could make them change places.", "The Born charges, as means over directions and each element's atoms, are 4.59 for La, 3.77 for V and −2.09 for O.", "The remaining notes are on the crystal's structure and ground state.", "The crystal lies 10 meV per atom above another structure of this formula, one from the Materials Project in space group I4_1/amd."]}, "run_times": {"this_property": ["r²SCAN DFPT Γ-point phonons, permittivity and Born charges with their ground state (24 atoms, 36 k-points): 17 min on 16 vCPUs (AMD EPYC)."]}}